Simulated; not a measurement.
{"material": "amorphous Mg₀.₆Al₀.₄O₁.₂ on monolayer MoS₂", "family": "amorphous insulators on monolayer channels", "design": {"channel": "MoS2", "host": "Mg", "guest": "Al", "share": 0.4, "nitrogen": 0}, "what": "one periodic stack of amorphous Mg₀.₆Al₀.₄O₁.₂ and monolayer MoS₂, with two interfaces", "formula": "Al26Mg39Mo12H8O82S24", "method": "A stack is periodic, with one perfect trigonal prismatic sheet of 12 formula units between the two faces of a film of the insulator. The film was melted and quenched alone by the learned potential PET-MAD, with every mass set to 25 u, and four hydrogens on each face, which extra anions balance (two H₂O in an oxide). Restraints kept it within 21 Å, the anions apart, and each hydrogen on an anion near its face. That potential, with D3's dispersion, laid the sheet on the film and set the stack's height. Then r²SCAN+rVV10 relaxed its atoms for up to about eight steps at Γ, and r²SCAN at one other k-point lined up the sheet and the film's middle by the potentials at their atoms. The insulator's edges are medians over 6 cells of the glass alone, which PET-MAD quenched and r²SCAN relaxed. They are from PBE0 with 1/ε∞ of exact exchange, in one snapshot of PET-MAD's zero-point and 300 K vibrations. The sheet is cut from the 2H crystal, as r²SCAN+rVV10 relaxes that. Its edges are the free sheet's in HSE06, each moved as spin–orbit coupling moves r²SCAN's. The code is our DFT code, but for the crystal, the spin–orbit shifts and the glass's ε∞, which are VASP's.", "check_against_measurements": {"summary": "This method failed its check, against 20 barriers for holes by photoemission on MoS₂ and WS₂ of one or more layers. A change of insulator was 1.31 eV off (root mean square), where 0.5 was allowed and predicting no change gives 1.28. The values were 1.0 eV off, and the worst, one each of TiO₂ and ZnO, 2.5 eV. Three changes of channel on silica were 0.95 eV off, against 0.57. Six conduction edges by internal photoemission were from 0.4 eV too low to 1.4 eV too high. These figures are from before hydrogen was tethered to the anions in the melt. The channel's gap, which the barrier for electrons subtracts, is unchecked, as are the density, the permittivity and the bonds.", "properties": {}}, "caveats": ["The barriers rest on the dipoles of the film's faces, which the potential and the assumed amount of hydrogen set, and the standard errors leave that out. The potential feels no long-range field, and nothing keeps a film unpolarised. So a stack's barriers are for the film's middle, between faces whose own can differ by 2 eV. An insulator that is grown on a sheet may meet it quite differently, and its screening of the sheet's gap isn't included.", "A stack has a gap if r²SCAN gives it over 0.3 eV at its one k-point. The others are averaged in, and the mean is unsound if they are the majority.", "By our own rule, a cell is partly crystallised if its cations' strongest Bragg peak is over half a perfect crystal's. Glassy ones have 0.15 to 0.4 of it, and some lie between.", "The hybrid's gaps of these glasses can miss those of real films by about 2 eV either way. Silica's is 9.9 eV against a measured 8.9 (Afanas'ev and Stesmans, 2000).", "The quick quench leaves defects in some films, such as molecules of water, or silicon with under four anions."], "this_stack": {"electron_barrier_ev": 2.772, "hole_barrier_ev": 1.539, "r2scan_gap_at_one_k_point_ev": 1.435}, "mean_of_all_stacks": {"electron_barrier_ev": 2.762, "hole_barrier_ev": 1.548, "percent_with_a_gap": 100.0}, "partly_crystallised": false, "strongest_bragg_peak_of_the_cations": 0.278, "closest_pair_across_without_hydrogen": {"atoms": "S–O", "angstrom": 2.74}, "hydrogens_on_no_anion": 0, "oxygens_with_two_or_more_hydrogens": 0, "quench_ps": 15.3, "structure_from_learned_potential": {"lattice_angstrom": [[11.0, 0.0, 0.0], [-5.5, 9.526, 0.0], [0.0, 0.0, 25.751]], "sites_fractional": [["Mo", 0.1814, 0.6686, 0.0651], ["S", 0.8498, 0.3383, 0.0062], ["S", 0.8486, 0.3349, 0.1256], ["Mo", 0.3481, 0.0023, 0.0641], ["S", 0.0148, 0.6679, 0.0061], ["S", 0.0162, 0.6705, 0.1262], ["Mo", 0.1826, 0.17, 0.0641], ["S", 0.8484, 0.8341, 0.0041], ["S", 0.8475, 0.8367, 0.1248], ["Mo", 0.3484, 0.5031, 0.0648], ["S", 0.0169, 0.1718, 0.0037], ["S", 0.0156, 0.1693, 0.1245], ["Mo", 0.5149, 0.8356, 0.0636], ["S", 0.1819, 0.5033, 0.0046], ["S", 0.183, 0.5037, 0.1255], ["Mo", 0.5155, 0.3367, 0.065], ["S", 0.1806, 0.0014, 0.004], ["S", 0.1826, 0.0037, 0.1248], ["Mo", 0.6809, 0.6688, 0.0647], ["S", 0.3498, 0.3372, 0.0043], ["S", 0.3486, 0.3367, 0.1249], ["Mo", 0.8501, 0.0032, 0.0635], ["S", 0.5147, 0.6681, 0.0039], ["S", 0.515, 0.6709, 0.1247], ["Mo", 0.6821, 0.1695, 0.0644], ["S", 0.3466, 0.8349, 0.0037], ["S", 0.3481, 0.8361, 0.1239], ["Mo", 0.8481, 0.5032, 0.0664], ["S", 0.5156, 0.1706, 0.0042], ["S", 0.5152, 0.1688, 0.1247], ["Mo", 0.0148, 0.8354, 0.0652], ["S", 0.6827, 0.5027, 0.005], ["S", 0.68, 0.5033, 0.1258], ["Mo", 0.0171, 0.3374, 0.0652], ["S", 0.6829, 0.004, 0.0032], ["S", 0.684, 0.0029, 0.1231], ["O", 0.512, 0.1166, 0.375], ["Mg", 0.2858, 0.1809, 0.5864], ["O", 0.192, 0.0657, 0.3704], ["Al", 0.9528, 0.3235, 0.7269], ["O", 0.5563, 0.6075, 0.364], ["Mg", 0.6635, 0.1367, 0.761], ["Mg", 0.9848, 0.8732, 0.6178], ["Al", 0.2027, 0.7693, 0.439], ["O", 0.7506, 0.4352, 0.5516], ["O", 0.9056, 0.3652, 0.886], ["Al", 0.4693, 0.9577, 0.3413], ["Mg", 0.4516, 0.39, 0.3593], ["O", 0.8486, 0.0468, 0.2402], ["O", 0.0328, 0.5869, 0.3255], ["Mg", 0.7835, 0.1227, 0.3616], ["O", 0.0768, 0.9721, 0.4848], ["O", 0.7034, 0.7456, 0.5348], ["Mg", 0.0821, 0.8236, 0.8382], ["Al", 0.5193, 0.7071, 0.3179], ["O", 0.3877, 0.5187, 0.4701], ["O", 0.6835, 0.3967, 0.6711], ["O", 0.5199, 0.9031, 0.2149], ["Al", 0.4657, 0.5057, 0.6044], ["Al", 0.3494, 0.0945, 0.4017], ["Mg", 0.1945, 0.2284, 0.7909], ["Al", 0.754, 0.5749, 0.6606], ["O", 0.4142, 0.2026, 0.5312], ["O", 0.8726, 0.9657, 0.6207], ["O", 0.1424, 0.505, 0.5315], ["Mg", 0.1092, 0.359, 0.5774], ["O", 0.4719, 0.9746, 0.7665], ["Al", 0.8398, 0.0769, 0.5791], ["O", 0.2636, 0.2105, 0.7171], ["Mg", 0.7814, 0.3003, 0.6336], ["Mg", 0.751, 0.4155, 0.7469], ["O", 0.4592, 0.2697, 0.3034], ["Al", 0.7822, 0.6632, 0.7878], ["O", 0.7976, 0.1798, 0.6969], ["O", 0.2481, 0.3219, 0.3413], ["Mg", 0.2561, 0.9588, 0.5185], ["Mg", 0.8699, 0.9716, 0.8051], ["O", 0.4886, 0.8154, 0.3617], ["O", 0.3304, 0.9548, 0.4435], ["O", 0.1843, 0.6966, 0.6177], ["Mg", 0.6283, 0.2986, 0.4206], ["Mg", 0.6233, 0.2472, 0.3072], ["O", 0.8114, 0.3158, 0.3508], ["O", 0.0841, 0.9515, 0.2732], ["O", 0.7253, 0.0489, 0.43], ["O", 0.4438, 0.6471, 0.5798], ["O", 0.2059, 0.0185, 0.7962], ["O", 0.2396, 0.6408, 0.4134], ["O", 0.1605, 0.7452, 0.5044], ["Al", 0.5171, 0.6471, 0.5155], ["Mg", 0.5101, 0.8804, 0.8267], ["O", 0.4114, 0.9224, 0.5428], ["Mg", 0.1578, 0.4577, 0.4591], ["O", 0.5311, 0.7949, 0.4783], ["O", 0.9418, 0.0085, 0.7358], ["O", 0.9867, 0.688, 0.8947], ["Mg", 0.2812, 0.7015, 0.5509], ["O", 0.7774, 0.3772, 0.2572], ["O", 0.7238, 0.4951, 0.3965], ["O", 0.7181, 0.0254, 0.8178], ["Mg", 0.0357, 0.6772, 0.7233], ["O", 0.3494, 0.6085, 0.2943], ["O", 0.6308, 0.0558, 0.3028], ["O", 0.6577, 0.9755, 0.5885], ["O", 0.8522, 0.3236, 0.7816], ["O", 0.043, 0.6501, 0.7967], ["Mg", 0.9083, 0.5215, 0.8492], ["Al", 0.9598, 0.8022, 0.4577], ["Mg", 0.5334, 0.3365, 0.8205], ["O", 0.0212, 0.158, 0.84], ["O", 0.8475, 0.6749, 0.6078], ["O", 0.5573, 0.251, 0.7569], ["O", 0.0457, 0.7477, 0.4106], ["Mg", 0.5295, 0.9844, 0.4728], ["O", 0.0993, 0.8546, 0.6823], ["O", 0.3767, 0.3433, 0.6363], ["O", 0.5997, 0.8333, 0.6899], ["O", 0.203, 0.4436, 0.6441], ["Mg", 0.4367, 0.6743, 0.4187], ["O", 0.3944, 0.5214, 0.7232], ["Al", 0.7413, 0.6589, 0.3788], ["O", 0.0279, 0.3554, 0.2745], ["Mg", 0.8696, 0.2155, 0.8408], ["O", 0.642, 0.202, 0.4847], ["O", 0.6079, 0.609, 0.6514], ["Mg", 0.4714, 0.2735, 0.6932], ["O", 0.2426, 0.6903, 0.7185], ["O", 0.0988, 0.2331, 0.4395], ["Al", 0.6669, 0.9628, 0.2534], ["Mg", 0.432, 0.8547, 0.7068], ["Al", 0.9229, 0.4212, 0.2988], ["O", 0.9514, 0.4187, 0.4532], ["Mg", 0.3888, 0.3439, 0.4902], ["Mg", 0.2406, 0.6743, 0.3348], ["O", 0.5419, 0.4922, 0.5452], ["O", 0.8963, 0.8147, 0.8193], ["O", 0.664, 0.8148, 0.2807], ["Al", 0.5613, 0.6668, 0.7086], ["Al", 0.5177, 0.006, 0.5956], ["Mg", 0.6564, 0.8018, 0.6047], ["O", 0.304, 0.8589, 0.8425], ["Al", 0.9881, 0.1818, 0.271], ["O", 0.2869, 0.8732, 0.3304], ["O", 0.889, 0.6625, 0.5005], ["O", 0.4738, 0.1537, 0.8541], ["O", 0.8306, 0.631, 0.7234], ["O", 0.8101, 0.7948, 0.4278], ["O", 0.599, 0.1863, 0.599], ["O", 0.4298, 0.2733, 0.4242], ["Mg", 0.7414, 0.8989, 0.4694], ["O", 0.8872, 0.075, 0.513], ["Mg", 0.9188, 0.5188, 0.3952], ["Al", 0.1194, 0.1804, 0.3771], ["O", 0.1128, 0.3296, 0.7404], ["O", 0.6199, 0.6547, 0.7716], ["Mg", 0.2316, 0.4189, 0.2816], ["Al", 0.1631, 0.5722, 0.6654], ["O", 0.1629, 0.2272, 0.2449], ["Al", 0.0629, 0.1233, 0.4949], ["O", 0.1856, 0.9714, 0.5917], ["Al", 0.4346, 0.5472, 0.7928], ["O", 0.1782, 0.2394, 0.5428], ["Al", 0.7529, 0.603, 0.5454], ["O", 0.909, 0.2534, 0.5926], ["Mg", 0.8083, 0.0054, 0.6888], ["Al", 0.3634, 0.0162, 0.8076], ["Al", 0.225, 0.8683, 0.6354], ["O", 0.4049, 0.9539, 0.6508], ["Mg", 0.2599, 0.1449, 0.2957], ["O", 0.9619, 0.1113, 0.3359], ["O", 0.8633, 0.7421, 0.3293], ["Mg", 0.0694, 0.8066, 0.3333], ["Mg", 0.9818, 0.5475, 0.515], ["Mg", 0.2351, 0.6869, 0.7984], ["Mg", 0.1145, 0.0052, 0.7281], ["Al", 0.2535, 0.3607, 0.6936], ["O", 0.9837, 0.4766, 0.689], ["Mg", 0.8314, 0.2192, 0.4729], ["O", 0.4031, 0.676, 0.8154], ["O", 0.7298, 0.4974, 0.8162], ["O", 0.3822, 0.3828, 0.8176], ["Mg", 0.8697, 0.8896, 0.2889], ["Al", 0.5991, 0.2687, 0.5407], ["H", 0.7753, 0.4136, 0.2236], ["H", 0.1626, 0.2135, 0.2078], ["H", 0.0935, 0.9256, 0.2383], ["H", 0.4813, 0.9629, 0.2088], ["H", 0.9172, 0.3717, 0.923], ["H", 0.4488, 0.1261, 0.8897], ["H", 0.9289, 0.7023, 0.9188], ["H", 0.0477, 0.1541, 0.8754]]}, "structure_after_r2scan": {"lattice_angstrom": [[11.0, 0.0, 0.0], [-5.5, 9.526, 0.0], [0.0, 0.0, 25.751]], "sites_fractional": [["Mo", 0.2243, 0.6449, 0.0625], ["S", 0.8932, 0.3121, 0.0042], ["S", 0.8916, 0.3118, 0.1242], ["Mo", 0.392, 0.9791, 0.0619], ["S", 0.0582, 0.6444, 0.0018], ["S", 0.0591, 0.6463, 0.1237], ["Mo", 0.2258, 0.1457, 0.0621], ["S", 0.892, 0.8126, 0.002], ["S", 0.8923, 0.8129, 0.1231], ["Mo", 0.3921, 0.4793, 0.0625], ["S", 0.0591, 0.147, 0.0019], ["S", 0.0596, 0.1448, 0.1232], ["Mo", 0.5585, 0.8124, 0.0622], ["S", 0.2244, 0.4781, 0.0021], ["S", 0.2266, 0.4798, 0.1238], ["Mo", 0.5587, 0.3128, 0.0621], ["S", 0.2246, 0.9783, 0.0013], ["S", 0.2256, 0.9789, 0.1228], ["Mo", 0.7252, 0.6461, 0.0625], ["S", 0.3922, 0.3129, 0.0014], ["S", 0.392, 0.3121, 0.123], ["Mo", 0.8923, 0.9794, 0.0622], ["S", 0.5586, 0.6455, 0.0016], ["S", 0.5585, 0.6464, 0.1232], ["Mo", 0.7245, 0.145, 0.063], ["S", 0.3911, 0.8115, 0.0014], ["S", 0.3909, 0.8114, 0.1221], ["Mo", 0.8925, 0.4798, 0.0633], ["S", 0.5593, 0.1461, 0.0014], ["S", 0.5577, 0.1463, 0.1227], ["Mo", 0.0586, 0.8116, 0.0623], ["S", 0.7267, 0.4799, 0.0019], ["S", 0.7245, 0.4792, 0.1233], ["Mo", 0.0597, 0.3126, 0.0636], ["S", 0.7253, 0.9796, 0.0015], ["S", 0.7259, 0.9778, 0.1223], ["O", 0.5106, 0.1291, 0.3767], ["Mg", 0.2724, 0.1842, 0.5878], ["O", 0.1934, 0.083, 0.3695], ["Al", 0.9379, 0.3265, 0.727], ["O", 0.5512, 0.6172, 0.3622], ["Mg", 0.6478, 0.1401, 0.7608], ["Mg", 0.9724, 0.8781, 0.6185], ["Al", 0.1921, 0.7742, 0.4393], ["O", 0.7372, 0.4366, 0.5553], ["O", 0.8806, 0.3664, 0.8868], ["Al", 0.4689, 0.9716, 0.3426], ["Mg", 0.4464, 0.3985, 0.3603], ["O", 0.8553, 0.0595, 0.2409], ["O", 0.0332, 0.6008, 0.3225], ["Mg", 0.7858, 0.1371, 0.3638], ["O", 0.0643, 0.9735, 0.4854], ["O", 0.6929, 0.7497, 0.5352], ["Mg", 0.067, 0.8261, 0.8401], ["Al", 0.5157, 0.7188, 0.3167], ["O", 0.3778, 0.5242, 0.4702], ["O", 0.6708, 0.4035, 0.672], ["O", 0.5597, 0.9674, 0.2032], ["Al", 0.4548, 0.5103, 0.6049], ["Al", 0.3458, 0.1047, 0.4029], ["Mg", 0.178, 0.2336, 0.7908], ["Al", 0.7422, 0.5814, 0.6617], ["O", 0.3988, 0.2045, 0.5317], ["O", 0.8604, 0.9713, 0.6221], ["O", 0.1312, 0.5089, 0.5308], ["Mg", 0.0959, 0.3635, 0.5778], ["O", 0.456, 0.9761, 0.7683], ["Al", 0.827, 0.0811, 0.5801], ["O", 0.2491, 0.2139, 0.7176], ["Mg", 0.7688, 0.3118, 0.6314], ["Mg", 0.7372, 0.4197, 0.7475], ["O", 0.4542, 0.277, 0.3037], ["Al", 0.7659, 0.667, 0.789], ["O", 0.7845, 0.1827, 0.697], ["O", 0.2484, 0.3535, 0.3487], ["Mg", 0.2454, 0.9649, 0.5193], ["Mg", 0.855, 0.9732, 0.8071], ["O", 0.4781, 0.8215, 0.3609], ["O", 0.3213, 0.9596, 0.4424], ["O", 0.1689, 0.6986, 0.618], ["Mg", 0.62, 0.3076, 0.4246], ["Mg", 0.6254, 0.2639, 0.3082], ["O", 0.8185, 0.3285, 0.3477], ["O", 0.0762, 0.9481, 0.2714], ["O", 0.7176, 0.0569, 0.4309], ["O", 0.4324, 0.651, 0.5801], ["O", 0.1893, 0.0174, 0.7974], ["O", 0.2302, 0.6483, 0.4122], ["O", 0.148, 0.7501, 0.5043], ["Al", 0.507, 0.6521, 0.5157], ["Mg", 0.4974, 0.8826, 0.8281], ["O", 0.3988, 0.9258, 0.5434], ["Mg", 0.1489, 0.461, 0.4588], ["O", 0.5219, 0.8001, 0.478], ["O", 0.9278, 0.0093, 0.7381], ["O", 0.9649, 0.691, 0.8995], ["Mg", 0.2684, 0.7049, 0.5515], ["O", 0.7785, 0.3901, 0.2557], ["O", 0.7152, 0.4981, 0.3934], ["O", 0.7037, 0.0281, 0.8193], ["Mg", 0.0218, 0.681, 0.7249], ["O", 0.3493, 0.626, 0.2891], ["O", 0.6287, 0.0656, 0.3037], ["O", 0.6448, 0.9793, 0.5887], ["O", 0.8372, 0.326, 0.7818], ["O", 0.0276, 0.653, 0.7989], ["Mg", 0.8905, 0.5266, 0.8508], ["Al", 0.9483, 0.8032, 0.4582], ["Mg", 0.5169, 0.3387, 0.8205], ["O", 0.0067, 0.1624, 0.8414], ["O", 0.8356, 0.6801, 0.6086], ["O", 0.5439, 0.2551, 0.7571], ["O", 0.0359, 0.7524, 0.4097], ["Mg", 0.5195, 0.988, 0.4745], ["O", 0.0855, 0.8576, 0.6832], ["O", 0.3643, 0.3486, 0.6369], ["O", 0.5864, 0.8381, 0.6912], ["O", 0.1875, 0.4468, 0.645], ["Mg", 0.427, 0.6784, 0.4185], ["O", 0.3811, 0.5252, 0.7238], ["Al", 0.7334, 0.6643, 0.3777], ["O", 0.0333, 0.3688, 0.2716], ["Mg", 0.8547, 0.2195, 0.8405], ["O", 0.6303, 0.2061, 0.4876], ["O", 0.5962, 0.6155, 0.6521], ["Mg", 0.4593, 0.2768, 0.6928], ["O", 0.2267, 0.6934, 0.7199], ["O", 0.0942, 0.2382, 0.4419], ["Al", 0.6737, 0.9841, 0.253], ["Mg", 0.4174, 0.8567, 0.7082], ["Al", 0.9272, 0.4336, 0.2958], ["O", 0.9384, 0.4198, 0.4528], ["Mg", 0.3745, 0.3479, 0.4911], ["Mg", 0.2427, 0.6907, 0.3332], ["O", 0.5307, 0.4956, 0.5457], ["O", 0.8779, 0.8145, 0.8236], ["O", 0.6584, 0.8288, 0.2787], ["Al", 0.5475, 0.671, 0.7093], ["Al", 0.5038, 0.0083, 0.5969], ["Mg", 0.6444, 0.806, 0.605], ["O", 0.2874, 0.8606, 0.8454], ["Al", 0.9926, 0.1947, 0.273], ["O", 0.2889, 0.893, 0.3254], ["O", 0.8727, 0.6595, 0.4995], ["O", 0.4582, 0.1565, 0.8545], ["O", 0.8172, 0.6375, 0.7249], ["O", 0.8006, 0.7975, 0.4271], ["O", 0.5802, 0.1883, 0.6016], ["O", 0.4235, 0.2819, 0.4258], ["Mg", 0.7321, 0.9026, 0.4695], ["O", 0.8752, 0.0765, 0.5141], ["Mg", 0.9112, 0.5196, 0.3933], ["Al", 0.1225, 0.1985, 0.3784], ["O", 0.0984, 0.3337, 0.7411], ["O", 0.605, 0.6595, 0.7726], ["Mg", 0.2366, 0.4316, 0.2835], ["Al", 0.1481, 0.5756, 0.6664], ["O", 0.1681, 0.232, 0.2508], ["Al", 0.0507, 0.1247, 0.4964], ["O", 0.1732, 0.9746, 0.5927], ["Al", 0.4196, 0.5506, 0.7935], ["O", 0.1633, 0.2408, 0.5447], ["Al", 0.741, 0.6057, 0.5464], ["O", 0.8932, 0.2588, 0.5905], ["Mg", 0.7954, 0.0086, 0.6907], ["Al", 0.3465, 0.0159, 0.8093], ["Al", 0.2107, 0.8705, 0.6363], ["O", 0.3901, 0.9536, 0.6517], ["Mg", 0.2606, 0.1287, 0.2951], ["O", 0.9643, 0.1276, 0.3377], ["O", 0.8529, 0.7464, 0.3272], ["Mg", 0.0558, 0.8031, 0.3319], ["Mg", 0.9711, 0.5508, 0.5148], ["Mg", 0.2201, 0.6899, 0.7998], ["Mg", 0.1017, 0.0092, 0.7287], ["Al", 0.2399, 0.365, 0.6941], ["O", 0.9688, 0.4807, 0.69], ["Mg", 0.8201, 0.223, 0.4768], ["O", 0.3872, 0.6781, 0.8169], ["O", 0.7139, 0.501, 0.8172], ["O", 0.3663, 0.3858, 0.8184], ["Mg", 0.8645, 0.8966, 0.2871], ["Al", 0.5834, 0.2712, 0.543], ["H", 0.7707, 0.4349, 0.2249], ["H", 0.1666, 0.2122, 0.2141], ["H", 0.0838, 0.9148, 0.2377], ["H", 0.4688, 0.9452, 0.2159], ["H", 0.8971, 0.3706, 0.9235], ["H", 0.436, 0.1292, 0.8903], ["H", 0.8937, 0.7119, 0.9106], ["H", 0.0359, 0.1576, 0.8762]]}, "definitions": "The barrier for holes is the channel's valence edge less the insulator's, and that for electrons is the insulator's conduction edge less the channel's. By our own rule, the glass's valence edge passes over one filled level for every 20 anions, which in oxides usually puts it 0.2 to 0.7 eV under the highest, and with nitrogen can put it further. Its conduction edge passes over up to as many empty levels that are spread over fewer than ten atoms.", "run_times": ["r²SCAN and HSE06 on the channel in our DFT code, 2 runs (3 to 12 atoms): 8 to 30 s each on 16 vCPUs (AMD EPYC, Intel Xeon).", "melt, quench and vibrations of the glass with PET-MAD, 6 runs (132 atoms): 1,480 to 3,333 s each on 4 vCPUs (AMD EPYC, Intel Xeon).", "r²SCAN relaxation of the glass in our DFT code, 6 runs (132 atoms): 103 to 296 s each on 16 vCPUs (AMD EPYC).", "levels of the glass in our DFT code, once with HSE06 and twice with dielectric-dependent PBE0, 6 runs (132 atoms): 271 to 443 s each on 16 vCPUs (AMD EPYC).", "melt and quench of the film with PET-MAD, 16 runs (155 atoms): 2,309 to 3,369 s each on 4 vCPUs (AMD EPYC).", "relaxation of the sheet on the film with PET-MAD and D3, 16 runs (191 atoms): 580 to 854 s each on 4 vCPUs (AMD EPYC).", "r²SCAN+rVV10 relaxation of the stack in our DFT code, 16 runs (191 atoms): 63 to 221 s each on 16 vCPUs (AMD EPYC, Intel Xeon)."]}